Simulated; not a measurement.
{"formula": "CuAuTe2", "space_group": "I-42d", "property": "electric field gradients and quadrupole couplings", "method": {"name": "r²SCAN+rVV10", "program": "dft", "known_error": "These runs use's own PAW data, which differ from the ground state's."}, "notes": ["The gradients are for atoms at rest. Vzz is the tensor's principal value of largest size. A coupling is the size of eQVzz/h, for the isotope's tabulated quadrupole moment Q (Stone, IAEA, INDC(NDS)-0833, 2021).", "Spin–orbit coupling is left out, which can move the gradients at and beside Au and Te. In our tests it moved some heavy elements' by next to nothing, and Bi's in Bi₂Se₃ by over half."], "caution": "Some of these results are doubtful; see the notes after them.", "structure": {"cell": {"a": 6.066, "c": 11.616}, "sites": [["Cu", "4a", 0, 0, 0], ["Au", "4b", 0, 0, 0.5], ["Te", "8d", 0.226, 0.25, 0.125]], "relaxed_in": "r²SCAN+rVV10", "starting_structure": "a calculated one from the Alexandria database"}, "values": {"sites": {"Cu": {"Vzz_1e21_V_per_m2": 0.14, "asymmetry": 0.0, "isotope": "63Cu", "quadrupole_coupling_size_MHz": 0.724, "highest_NQR_line_MHz": 0.362}, "Au": {"Vzz_1e21_V_per_m2": 4.74, "asymmetry": 0.0, "Vzz_axis": "along c", "isotope": "197Au", "quadrupole_coupling_size_MHz": 62.7, "highest_NQR_line_MHz": 31.4}, "Te": {"Vzz_1e21_V_per_m2": -14.5, "asymmetry": 0.87}}}, "ground_state": {"method": "r²SCAN+rVV10", "program": "dft", "energy_above_hull_meV_per_atom": 96, "magnetic_order": "none"}, "notes_on_the_results": {"notes": ["By Löwdin's projections in the DFT code, Au's d orbitals hold 9.66 electrons, and dxy + dx²−y² − (dxz + dyz)/2 − dz² is −0.04, with z along the axis of Vzz. These counts move charge from anions to cations, so they compare only between sites with like neighbours, and to about 0.03 electron. A positive imbalance makes Vzz more positive, but uneven p orbitals, which aren't counted, often outweigh it.", "The gradient at Au is less sure than the known error says. Those of linear gold(I) were 11 to 38% too small, and those of square-planar gold(III) up to 1.9 mm/s off, most of all where the measured one is near zero.", "At Cu and Te, a coarser mesh of k-points may change the gradient by up to a quarter, or by 0.04 × 10²¹ V/m² where it is small.", "Where the asymmetry is near 1, Vzz's sign and axis say little."]}, "run_times": {"this_property": ["r²SCAN+rVV10 single point with electric field gradients (8 atoms, 2,025 k-points): 2.3 min on 4 vCPUs (Intel Xeon).", "r²SCAN+rVV10 single point with electric field gradients on a coarser k-mesh as a check (8 atoms, 864 k-points): 66 s on 4 vCPUs (Intel Xeon).", "r²SCAN+rVV10 single point (8 atoms, 432 k-points): 74 s on 4 vCPUs (Intel Xeon).", "Together these used 19 vCPU-minutes."]}}